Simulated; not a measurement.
{"formula": "K3AgF7", "space_group": "Cm", "property": "band gap", "method": {"name": "HSE06, without phonons or spin–orbit coupling", "program": "dft", "known_error": "We have no test on such magnets, and in our tests on 44 magnetic insulators of 3d metals HSE06 missed the measured gap by 0.7 eV on average."}, "notes": ["The least direct gap is taken within one spin.", "Coordinates of k are in the reciprocal axes of the conventional cell.", "The remaining notes are on the crystal's structure and ground state.", "r²SCAN can choose the wrong magnetic order, or give one to a crystal that really has none."], "caution": "The crystal's structure or ground state is in some doubt; see the notes after the results.", "values": {"band_gap_eV": 2.03, "gap_type": "between opposite spins", "valence_top_at": "Γ", "conduction_bottom_at": "zone-boundary point k = (0.5, 0.5, 0)", "least_direct_gap_eV": 2.09, "least_direct_gap_at": "zone-boundary point k = (0.5, 0.5, 0)", "sizes_of_the_largest_moments_within_atomic_spheres_μB": {"Ag": 0.38, "F": 0.26}}, "structure": {"cell": {"a": 7.235, "b": 7.674, "c": 7.046, "beta": 108.97}, "sites": [["K", "2a", 0, 0, 0], ["K", "4b", 0.1108, 0.2631, 0.549], ["Ag", "2a", 0.4976, 0, 0.0626], ["F", "2a", 0.3763, 0, 0.3029], ["F", "2a", 0.6071, 0, 0.8208], ["F", "2a", 0.9078, 0, 0.6146], ["F", "4b", 0.1755, 0.3208, 0.2029], ["F", "4b", 0.3177, 0.1765, 0.9188]], "relaxed_in": "r²SCAN", "starting_structure": "a calculated one from the Alexandria database"}, "ground_state": {"method": "r²SCAN", "program": "dft", "energy_above_hull_meV_per_atom": 43, "band_gap_eV": 0.77, "magnetic_order": "ferromagnetic", "kind_of_order_is_decided_in_this_method": false}, "notes_on_the_results": {"notes": ["The valence top is in the minority spin, and the conduction bottom in the other.", "The remaining notes are on the crystal's structure and ground state.", "The crystal's relaxation moved far from the starting structure.", "The magnetic order is undecided, since the lowest states are too close to rank with confidence."]}, "run_times": {"this_property": ["HSE06 single point with band energies (11 atoms, 45 k-points, bands at 7 k-points, spin-polarised): 23 s on 16 vCPUs (AMD EPYC)."]}}